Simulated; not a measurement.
{"formula": "LiFeCr4O8", "space_group": "F-43m", "property": "effective masses", "method": {"name": "r²SCAN+U without spin–orbit coupling or phonons, as the bare bands' conductivity masses, averaged over each edge's carriers at 300 K", "program": "The DFT code and BoltzTraP2 26.3.1"}, "notes": ["The distance to the next band is the least at one k-point, among the states within 0.1 eV of the edge.", "The masses are averaged over magnetic domains.", "A density-of-states mass is that of one band with both spins which would hold as many carriers.", "The moments are held in their order, which a real crystal may have lost at 300 K. Another order, even of nearly the same energy, can halve or double a heavy mass.", "These masses can depend strongly on the U, and with the same U two codes differed by a quarter in one of our tests. Real carriers in such a crystal may hop as small polarons, which are left out.", "The remaining notes are on the crystal's structure and ground state.", "In our tests on oxides, the gap in r²SCAN with a U missed measured ones by 0.5 eV on average, and was about as often too wide as too narrow.", "r²SCAN+U can choose the wrong magnetic order, or give one to a crystal that really has none."], "caution": "Some of these results are doubtful; see the notes after them.", "values": {"electron_mass_mₑ": 12, "electron_density_of_states_mass_mₑ": 9.5, "effective_density_of_conduction_states_at_300_K_per_cm3": 7.3e+20, "conduction_bottom_at": "Γ", "distance_to_the_next_conduction_band_of_its_spin_eV": 0.0, "distance_to_the_conduction_bottom_of_the_other_spin_eV": 1.44, "hole_mass_mₑ": 3.9, "hole_density_of_states_mass_mₑ": 4.3, "effective_density_of_valence_states_at_300_K_per_cm3": 2.2e+20, "valence_top_at": "X", "distance_to_the_next_valence_band_of_its_spin_eV": 0.21, "distance_to_the_valence_top_of_the_other_spin_eV": 0.33}, "structure": {"cell": {"a": 8.289}, "sites": [["Li", "4a", 0, 0, 0], ["Fe", "4c", 0.25, 0.25, 0.25], ["Cr", "16e", 0.6278, 0.6278, 0.6278], ["O", "16e", 0.3832, 0.3832, 0.3832], ["O", "16e", 0.8631, 0.8631, 0.8631]], "relaxed_in": "r²SCAN+U (U = 2.5 eV on Fe and 1 eV on Cr)", "starting_structure": "a calculated one, made by putting other elements into a structure from the Materials Project or the Crystallography Open Database and relaxing it with the learned potential PET-OMat"}, "ground_state": {"method": "r²SCAN+U", "program": "dft", "energy_above_hull_meV_per_atom": 0, "magnetic_order": "ferrimagnetic", "kind_of_order_is_decided_in_this_method": false}, "notes_on_the_results": {"notes": ["Two bands of one spin meet at the conduction bottom, to within 5 meV.", "The remaining notes are on the crystal's structure and ground state.", "The magnetic order is undecided, since the lowest states are too close to rank with confidence.", "In its magnetic order, a distortion strains the crystal by up to 0.9% and shifts atoms by up to 0.01 Å, which is averaged out in the structure that is given."], "on_the_method": {"known_error": "We have no test on magnets or on bands as narrow as its electrons' and holes', whose masses depend strongly on the functional and the U, and whose real carriers often hop as small polarons."}}, "run_times": {"this_property": ["r²SCAN+U single point with band energies, 5 runs (14 atoms, 7×7×7 k-mesh, spin-polarised): from 18 s (bands at 5 k-points) to 77 s (bands at 320 k-points) on 16 vCPUs, summing to 3.5 min.", "BoltzTraP2, band interpolation and Boltzmann transport (14 atoms, 11 bands, 262 irreducible k-points): 14 s on 4 vCPUs (AMD EPYC).", "Together these used 57 vCPU-minutes."]}}